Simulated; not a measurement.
{"formula": "CuBe2GaTe4", "space_group": "I-42m", "property": "orbital make-up of the electronic states", "method": {"name": "r²SCAN+rVV10, with Löwdin's projections of the states", "program": "our DFT code", "known_error": "In our tests on 61 crystals, our DFT code and VASP agreed within 0.05 eV on a centre and 1 point on a share nine times in ten, but another choice of orbitals often changes a share by 10 to 60% of itself, and typically moves a centre by 0.1 eV, or by 0.3 for an early metal's d and 0.7 for a metal's p."}, "notes": ["Our DFT code projects the states on free atoms' orbitals, made orthogonal by Löwdin's method, and our own script averages over energy, so counts and shares are approximate.", "A shell's centre is the mean energy of the middle 80% of its filled states, over all its element's atoms, and its marks are the means around their 10% and 90% points. Its count includes its share of the bonds, so a formally empty shell has one too.", "Energies are from the valence-band top, and states are counted down to −12 eV, or −17 for Ga 4s, Ga 4p, Te 5s and Te 5p. A shell may have gaps between its marks, so its centre is a mean and needn't be a level. Weight in a distant band can pull a mark far out, and the centre too.", "The shares of the highest filled and the lowest empty state are means over any states that are degenerate with them. Those within 0.3 eV can differ, since a flatter band nearby can outweigh that state.", "The rest of the states lies in shells that aren't named, such as most elements' outer s, or in no orbital, as between the atoms. Most metals' empty p shells aren't projected on, so their neighbours' counts and shares take in part of that weight.", "These states are calculated without spin–orbit coupling, which would split Te 5p.", "The remaining notes are on the crystal's structure and ground state.", "r²SCAN+rVV10 puts Cu's and Ag's filled d levels too high, so such a compound's gap is typically 0.6 to 1.1 eV too narrow, and can close.", "With spin–orbit coupling a gap in r²SCAN+rVV10 is usually too narrow, so it needn't be nearer the real one than the gap without."], "values": {"filled_shells": {"Cu 3d": {"electrons_per_atom": 9.8, "centre_eV": -2.14, "lower_mark_eV": -3.4, "upper_mark_eV": -0.9}, "Ga 4s": {"electrons_per_atom": 1.2, "centre_eV": -7.36, "lower_mark_eV": -12.4, "upper_mark_eV": -4.0}, "Ga 4p": {"electrons_per_atom": 1.9, "centre_eV": null, "lower_mark_eV": null, "upper_mark_eV": -1.6}, "Te 5s": {"electrons_per_atom": 1.6, "centre_eV": -11.74, "lower_mark_eV": -12.6, "upper_mark_eV": -8.6}, "Te 5p": {"electrons_per_atom": 4.3, "centre_eV": -3.3, "lower_mark_eV": -5.7, "upper_mark_eV": -1.0}}, "shares_within_0.3_eV_of_the_valence_band_top_percent": {"Te 5p": 68, "Cu 3d": 23, "Ga 4p": 2, "Te 5s": 1, "the rest": 6}, "shares_within_0.3_eV_of_the_conduction_band_bottom_percent": {"Te 5p": 43, "Ga 4s": 33, "Cu 3d": 3, "Ga 4p": 2, "Te 5s": 1, "the rest": 19}, "shares_of_the_highest_filled_state_percent": {"Te 5p": 72, "Cu 3d": 21, "Te 5s": 1, "the rest": 5}, "shares_of_the_lowest_empty_state_percent": {"Te 5p": 42, "Ga 4s": 35, "Cu 3d": 4, "Te 5s": 1, "the rest": 19}}, "structure": {"cell": {"a": 5.816, "c": 11.635}, "sites": [["Cu", "2a", 0, 0, 0], ["Be", "4d", 0, 0.5, 0.25], ["Ga", "2b", 0, 0, 0.5], ["Te", "8i", 0.2443, 0.2443, 0.1332]], "relaxed_in": "r²SCAN+rVV10", "starting_structure": "a calculated one, made by putting other elements into a structure from the Materials Project or the Crystallography Open Database and relaxing it with the learned potential PET-OMat"}, "ground_state": {"method": "r²SCAN+rVV10", "program": "our DFT code", "energy_above_hull_meV_per_atom": 18, "magnetic_order": "none"}, "notes_on_the_results": {"notes": ["Part of Ga 4p lies far down, among the s bands, which pull its lower mark down to −11.8 eV, and can pull its centre too, which comes out at −4.95 eV, so neither is given as a value."]}, "run_times": {"this_property": ["Our DFT code, r²SCAN+rVV10 single point with density of states (8 atoms, 5×5×5 k-mesh, 11×11×11 k-mesh for the density of states): 23 s on 16 vCPUs (Intel Xeon)."]}}